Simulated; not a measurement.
{"material": "amorphous Hf₀.₉Ba₀.₁O₁.₉ on Si", "family": "amorphous insulators on silicon, germanium and other cubic channels", "design": {"channel": "Si", "host": "Hf", "guest": "Ba", "share": 0.1, "nitrogen": 0}, "what": "one periodic stack of amorphous Hf₀.₉Ba₀.₁O₁.₉ and Si(001), with two interfaces", "formula": "Ba4Hf34O88Si88", "method": "A stack is periodic, with two abrupt interfaces on Si(001), and has no native oxide, interlayer, hydrogen or fixed charge. The insulator has just enough extra anions to take the electrons of the faces' cut bonds. The insulator was melted and quenched between the faces by the learned potential PET-MAD, with every mass set to 25 u, under restraints that keep the channel whole, its back bonds free of anions, the anions apart and the film unpolarised. Then r²SCAN relaxed it for up to about eight steps at one k-point, with the channel's inner planes held, and lined up the two sides by the potentials at their atoms. The insulator's edges are medians over 6 cells of the glass alone, which PET-MAD quenched and r²SCAN relaxed. They are from PBE0 with 1/ε∞ of exact exchange, in one snapshot of PET-MAD's zero-point and 300 K vibrations. The channel's edges are HSE06's at r²SCAN's lattice, with the valence edge raised as spin–orbit coupling raises r²SCAN's. The code is our DFT code, but for the channel's lattice and spin–orbit shift and the glass's ε∞, which are VASP's.", "check_against_measurements": {"summary": "This method failed its check, against internal photoemission from one group on 12 channels and photoemission from seven groups on silicon. Between channels, a change in the insulator's conduction edge over the channel's valence edge was 0.68 eV off (root mean square), where 0.5 was allowed and predicting no change gives 0.70. A change of insulator was 0.69 eV off for electrons, against 0.64, and 0.87 for holes, against 0.92. Without silica, both were about twice as far off as predicting no change. Against internal photoemission, the conduction edges of insulators other than silica lay 0.5 eV too low on silicon, on average, and 0.5 eV too high on germanium. Barriers for holes were 0.7 eV too high on average, and Al₂O₃'s and HfO₂'s on silicon 0.9 to 2.3 eV too high. Nine of the alloy channels weren't compared, SiGe among them. The channel's gap, which the barrier for electrons subtracts, is unchecked, as are the density, the permittivity and the bonds.", "properties": {}}, "caveats": ["The potential feels no long-range field, and it sets where the ions near the interface end up, and so the interface's dipole. Melting eight pairs again in r²SCAN moved their mean barriers by up to 0.7 eV, and the standard errors leave that out.", "A stack has a gap if r²SCAN gives it over 0.3 eV at its one k-point. The others are averaged in, and the mean is unsound if they are the majority.", "By our own rule, a cell is partly crystallised if its cations' strongest Bragg peak is over half a perfect crystal's. Glassy ones have 0.15 to 0.4 of it, and some lie between.", "The hybrid's gaps of these glasses can miss those of real films by about 2 eV either way. Silica's is 9.9 eV against a measured 8.9 (Afanas'ev and Stesmans, 2000)."], "against_photoemission": "This very pair wasn't compared. In the check's HfO₂ on Si, the insulator's conduction edge over the channel's valence edge is 0.65 eV below the median of 3 series of measurements (whose values span 0.1 eV), and the barrier for holes is 1.12 eV above the median of 6 series of measurements (whose values span 0.6 eV). In the check's Hf₀.₉Si₀.₁O₂ on Si, the insulator's conduction edge over the channel's valence edge is 0.25 eV below one group's measured value, and the barrier for holes is 0.63 eV above one group's measured value. This design may miss by another amount.", "this_stack": {"electron_barrier_ev": 1.583, "hole_barrier_ev": 3.356, "r2scan_gap_at_one_k_point_ev": 1.174}, "mean_of_all_stacks": {"electron_barrier_ev": 1.687, "hole_barrier_ev": 3.251, "percent_with_a_gap": 100.0}, "partly_crystallised": false, "strongest_bragg_peak_of_the_cations": 0.258, "mean_atom_of_the_channel_faces": {"bonds_to_insulator_anions": 2.0, "bonds_to_insulator_cations": 0.0, "bonds_along_the_face": 0.0, "share_with_under_four_bonds": 0.0}, "largest_force_left_ev_angstrom": 0.071, "quench_ps": 13.8, "structure_from_learned_potential": {"lattice_angstrom": [[10.88, 0.0, 0.0], [0.0, 10.88, 0.0], [0.0, 0.0, 30.708]], "sites_fractional": [["Si", 0.9818, 0.978, 0.4502], ["Si", 0.2528, 0.2598, 0.4386], ["Si", 0.9799, 0.4756, 0.4409], ["Si", 0.268, 0.784, 0.4494], ["Si", 0.4862, 0.9732, 0.4355], ["Si", 0.7684, 0.2717, 0.4468], ["Si", 0.4774, 0.4662, 0.4451], ["Si", 0.7719, 0.7686, 0.4454], ["Si", 0.1168, 0.3707, 0.3954], ["Si", 0.372, 0.121, 0.3973], ["Si", 0.1244, 0.8783, 0.4018], ["Si", 0.3707, 0.626, 0.4062], ["Si", 0.6236, 0.37, 0.3999], ["Si", 0.8717, 0.1193, 0.4042], ["Si", 0.6298, 0.8638, 0.3959], ["Si", 0.8735, 0.6235, 0.3999], ["Si", 0.9932, 0.2408, 0.3547], ["Si", 0.2452, 0.9984, 0.3542], ["Si", 0.001, 0.7497, 0.3561], ["Si", 0.25, 0.5022, 0.3564], ["Si", 0.4993, 0.2479, 0.3544], ["Si", 0.7496, 0.0006, 0.3552], ["Si", 0.4965, 0.7405, 0.3555], ["Si", 0.7468, 0.5005, 0.3553], ["Si", 0.125, 0.125, 0.31], ["Si", 0.375, 0.375, 0.31], ["Si", 0.125, 0.625, 0.31], ["Si", 0.375, 0.875, 0.31], ["Si", 0.625, 0.125, 0.31], ["Si", 0.875, 0.375, 0.31], ["Si", 0.625, 0.625, 0.31], ["Si", 0.875, 0.875, 0.31], ["Si", 0.0, 0.0, 0.2657], ["Si", 0.25, 0.25, 0.2657], ["Si", 0.0, 0.5, 0.2657], ["Si", 0.25, 0.75, 0.2657], ["Si", 0.5, 0.0, 0.2657], ["Si", 0.75, 0.25, 0.2657], ["Si", 0.5, 0.5, 0.2657], ["Si", 0.75, 0.75, 0.2657], ["Si", 0.125, 0.375, 0.2214], ["Si", 0.375, 0.125, 0.2214], ["Si", 0.125, 0.875, 0.2214], ["Si", 0.375, 0.625, 0.2214], ["Si", 0.625, 0.375, 0.2214], ["Si", 0.875, 0.125, 0.2214], ["Si", 0.625, 0.875, 0.2214], ["Si", 0.875, 0.625, 0.2214], ["Si", 0.0, 0.25, 0.1771], ["Si", 0.25, 0.0, 0.1771], ["Si", 0.0, 0.75, 0.1771], ["Si", 0.25, 0.5, 0.1771], ["Si", 0.5, 0.25, 0.1771], ["Si", 0.75, 0.0, 0.1771], ["Si", 0.5, 0.75, 0.1771], ["Si", 0.75, 0.5, 0.1771], ["Si", 0.125, 0.125, 0.1329], ["Si", 0.375, 0.375, 0.1329], ["Si", 0.125, 0.625, 0.1329], ["Si", 0.375, 0.875, 0.1329], ["Si", 0.625, 0.125, 0.1329], ["Si", 0.875, 0.375, 0.1329], ["Si", 0.625, 0.625, 0.1329], ["Si", 0.875, 0.875, 0.1329], ["Si", 0.0036, 0.9952, 0.0861], ["Si", 0.251, 0.2506, 0.0891], ["Si", 0.9983, 0.4996, 0.0868], ["Si", 0.2493, 0.7551, 0.0875], ["Si", 0.4998, 0.9983, 0.089], ["Si", 0.7562, 0.2467, 0.0884], ["Si", 0.496, 0.5024, 0.0909], ["Si", 0.7553, 0.7474, 0.0875], ["Si", 0.1269, 0.3725, 0.0443], ["Si", 0.3773, 0.1272, 0.0452], ["Si", 0.1306, 0.8748, 0.0375], ["Si", 0.3808, 0.6319, 0.0462], ["Si", 0.6221, 0.3769, 0.0499], ["Si", 0.8793, 0.1196, 0.0417], ["Si", 0.6255, 0.8723, 0.0461], ["Si", 0.8771, 0.6245, 0.0391], ["Si", 0.0228, 0.2306, 0.9989], ["Si", 0.2403, 0.0319, 0.997], ["Si", 0.0354, 0.7183, 0.9928], ["Si", 0.2466, 0.514, 0.0053], ["Si", 0.5318, 0.2283, 0.0054], ["Si", 0.7308, 0.0075, 0.0007], ["Si", 0.5162, 0.7415, 0.9992], ["Si", 0.7107, 0.5203, 0.0041], ["Hf", 0.3372, 0.3382, 0.5255], ["O", 0.7401, 0.6879, 0.591], ["Hf", 0.8202, 0.062, 0.7885], ["O", 0.4484, 0.1936, 0.7862], ["Hf", 0.3745, 0.5904, 0.5858], ["O", 0.0006, 0.4558, 0.8123], ["O", 0.9649, 0.2671, 0.5593], ["Ba", 0.1029, 0.6232, 0.6734], ["O", 0.6924, 0.1799, 0.5846], ["O", 0.9887, 0.9823, 0.7979], ["O", 0.0881, 0.2343, 0.8617], ["O", 0.4769, 0.936, 0.7571], ["Hf", 0.3704, 0.8866, 0.9041], ["Hf", 0.399, 0.1829, 0.9076], ["Hf", 0.8226, 0.3919, 0.813], ["Hf", 0.3836, 0.0368, 0.8036], ["Hf", 0.6075, 0.8483, 0.8079], ["O", 0.6316, 0.1204, 0.9957], ["Hf", 0.8178, 0.8537, 0.7013], ["O", 0.8116, 0.3973, 0.8804], ["O", 0.3042, 0.4854, 0.6395], ["O", 0.3131, 0.7052, 0.8987], ["O", 0.7279, 0.432, 0.5824], ["O", 0.2479, 0.2422, 0.5715], ["O", 0.6231, 0.6368, 0.9865], ["O", 0.5242, 0.5732, 0.6319], ["O", 0.0621, 0.1838, 0.7239], ["O", 0.9588, 0.7241, 0.854], ["O", 0.6236, 0.5241, 0.7004], ["O", 0.4913, 0.2172, 0.5263], ["O", 0.1412, 0.6131, 0.9911], ["O", 0.5495, 0.9636, 0.57], ["Hf", 0.5742, 0.0256, 0.6307], ["O", 0.8118, 0.6869, 0.677], ["Hf", 0.9764, 0.6443, 0.7978], ["O", 0.011, 0.7384, 0.9408], ["O", 0.4539, 0.3919, 0.5789], ["O", 0.211, 0.7677, 0.4968], ["Hf", 0.0934, 0.1535, 0.5436], ["O", 0.1778, 0.8895, 0.88], ["Ba", 0.0558, 0.6594, 0.5408], ["O", 0.873, 0.3759, 0.455], ["O", 0.4628, 0.805, 0.9554], ["Hf", 0.9002, 0.2946, 0.7074], ["O", 0.2143, 0.9681, 0.6951], ["O", 0.4602, 0.4785, 0.7608], ["O", 0.4102, 0.6908, 0.7104], ["O", 0.247, 0.5276, 0.7308], ["O", 0.3223, 0.4703, 0.9629], ["O", 0.3815, 0.8838, 0.4579], ["Hf", 0.4481, 0.3526, 0.8152], ["Hf", 0.6061, 0.3558, 0.541], ["O", 0.6694, 0.0329, 0.8261], ["Hf", 0.6538, 0.7833, 0.5476], ["O", 0.303, 0.0817, 0.8639], ["O", 0.2453, 0.7966, 0.7535], ["O", 0.8259, 0.4041, 0.6558], ["Ba", 0.3171, 0.8987, 0.5609], ["Hf", 0.835, 0.2839, 0.6037], ["O", 0.5025, 0.2757, 0.9551], ["O", 0.5426, 0.6859, 0.788], ["O", 0.1604, 0.65, 0.8151], ["O", 0.1309, 0.1307, 0.9871], ["Hf", 0.1971, 0.3261, 0.7235], ["Hf", 0.4328, 0.5151, 0.6901], ["O", 0.3596, 0.3653, 0.4551], ["O", 0.8078, 0.1472, 0.7348], ["O", 0.7061, 0.7176, 0.4893], ["Hf", 0.1619, 0.3982, 0.8417], ["O", 0.9714, 0.2759, 0.9524], ["Hf", 0.1057, 0.0412, 0.8496], ["O", 0.2762, 0.5033, 0.539], ["Hf", 0.6891, 0.0047, 0.8946], ["Hf", 0.0822, 0.0854, 0.6616], ["O", 0.7942, 0.5922, 0.8016], ["Hf", 0.1008, 0.9143, 0.7474], ["Hf", 0.3575, 0.5239, 0.9024], ["O", 0.5698, 0.0234, 0.4745], ["O", 0.9216, 0.1834, 0.6502], ["O", 0.7583, 0.9364, 0.5358], ["O", 0.441, 0.8859, 0.8408], ["O", 0.0439, 0.4166, 0.7082], ["O", 0.7982, 0.401, 0.7485], ["O", 0.1526, 0.5232, 0.8918], ["O", 0.712, 0.9527, 0.6645], ["O", 0.9797, 0.9423, 0.6937], ["O", 0.3438, 0.5136, 0.8324], ["Hf", 0.1203, 0.7075, 0.8852], ["O", 0.5311, 0.4652, 0.4956], ["O", 0.6302, 0.4064, 0.8122], ["Hf", 0.3238, 0.6287, 0.7768], ["O", 0.4802, 0.719, 0.555], ["O", 0.9454, 0.0469, 0.8837], ["O", 0.2429, 0.3288, 0.7881], ["O", 0.7547, 0.9447, 0.9531], ["O", 0.1038, 0.0459, 0.596], ["O", 0.3162, 0.3356, 0.8806], ["Hf", 0.6468, 0.3545, 0.9104], ["Hf", 0.6501, 0.0757, 0.5278], ["O", 0.2085, 0.0238, 0.7894], ["O", 0.7387, 0.1812, 0.9101], ["O", 0.8853, 0.8635, 0.4591], ["O", 0.751, 0.882, 0.7628], ["O", 0.7208, 0.2423, 0.4973], ["O", 0.033, 0.0366, 0.4958], ["O", 0.514, 0.0254, 0.9078], ["O", 0.5284, 0.2541, 0.8693], ["O", 0.6806, 0.8295, 0.8673], ["O", 0.2087, 0.2258, 0.4893], ["Ba", 0.7818, 0.6609, 0.909], ["O", 0.8611, 0.2158, 0.8234], ["Hf", 0.9149, 0.2256, 0.8939], ["Hf", 0.6411, 0.5391, 0.7642], ["Hf", 0.3763, 0.8695, 0.7081], ["O", 0.734, 0.4428, 0.96], ["O", 0.1939, 0.2309, 0.6588], ["O", 0.9931, 0.7559, 0.7465], ["O", 0.4768, 0.1737, 0.6376], ["Hf", 0.7111, 0.5624, 0.6394], ["O", 0.3074, 0.0229, 0.9488], ["Hf", 0.3459, 0.2948, 0.6301], ["O", 0.5388, 0.5005, 0.8991], ["O", 0.4469, 0.9125, 0.6511], ["O", 0.2379, 0.7041, 0.6002], ["O", 0.3738, 0.3353, 0.6962], ["O", 0.0484, 0.5245, 0.4823]]}, "structure_after_r2scan": {"lattice_angstrom": [[10.88, 0.0, 0.0], [0.0, 10.88, 0.0], [0.0, 0.0, 30.708]], "sites_fractional": [["Si", 0.984, 0.983, 0.4492], ["Si", 0.2543, 0.2633, 0.4373], ["Si", 0.9832, 0.4765, 0.4396], ["Si", 0.2654, 0.7829, 0.4468], ["Si", 0.4842, 0.9736, 0.4357], ["Si", 0.7689, 0.2768, 0.4442], ["Si", 0.479, 0.4686, 0.4431], ["Si", 0.7759, 0.773, 0.4452], ["Si", 0.1176, 0.3717, 0.394], ["Si", 0.3728, 0.1222, 0.3975], ["Si", 0.1238, 0.8809, 0.4007], ["Si", 0.3715, 0.6271, 0.4052], ["Si", 0.6238, 0.3726, 0.3983], ["Si", 0.8717, 0.1214, 0.4038], ["Si", 0.6308, 0.8669, 0.3967], ["Si", 0.8749, 0.6264, 0.4002], ["Si", 0.9937, 0.2412, 0.3539], ["Si", 0.2465, 0.9996, 0.3537], ["Si", 0.0011, 0.751, 0.3555], ["Si", 0.2517, 0.5024, 0.3554], ["Si", 0.4993, 0.2481, 0.3539], ["Si", 0.7502, 0.0013, 0.3549], ["Si", 0.4983, 0.743, 0.3553], ["Si", 0.7491, 0.5028, 0.3549], ["Si", 0.125, 0.125, 0.31], ["Si", 0.375, 0.375, 0.31], ["Si", 0.125, 0.625, 0.31], ["Si", 0.375, 0.875, 0.31], ["Si", 0.625, 0.125, 0.31], ["Si", 0.875, 0.375, 0.31], ["Si", 0.625, 0.625, 0.31], ["Si", 0.875, 0.875, 0.31], ["Si", 0.0, 0.0, 0.2657], ["Si", 0.25, 0.25, 0.2657], ["Si", 0.0, 0.5, 0.2657], ["Si", 0.25, 0.75, 0.2657], ["Si", 0.5, 0.0, 0.2657], ["Si", 0.75, 0.25, 0.2657], ["Si", 0.5, 0.5, 0.2657], ["Si", 0.75, 0.75, 0.2657], ["Si", 0.125, 0.375, 0.2214], ["Si", 0.375, 0.125, 0.2214], ["Si", 0.125, 0.875, 0.2214], ["Si", 0.375, 0.625, 0.2214], ["Si", 0.625, 0.375, 0.2214], ["Si", 0.875, 0.125, 0.2214], ["Si", 0.625, 0.875, 0.2214], ["Si", 0.875, 0.625, 0.2214], ["Si", 0.0, 0.25, 0.1771], ["Si", 0.25, 0.0, 0.1771], ["Si", 0.0, 0.75, 0.1771], ["Si", 0.25, 0.5, 0.1771], ["Si", 0.5, 0.25, 0.1771], ["Si", 0.75, 0.0, 0.1771], ["Si", 0.5, 0.75, 0.1771], ["Si", 0.75, 0.5, 0.1771], ["Si", 0.125, 0.125, 0.1329], ["Si", 0.375, 0.375, 0.1329], ["Si", 0.125, 0.625, 0.1329], ["Si", 0.375, 0.875, 0.1329], ["Si", 0.625, 0.125, 0.1329], ["Si", 0.875, 0.375, 0.1329], ["Si", 0.625, 0.625, 0.1329], ["Si", 0.875, 0.875, 0.1329], ["Si", 0.0025, 0.9967, 0.086], ["Si", 0.2494, 0.2523, 0.089], ["Si", 0.9979, 0.5005, 0.0868], ["Si", 0.2492, 0.7551, 0.0874], ["Si", 0.4985, 0.0004, 0.089], ["Si", 0.7553, 0.2475, 0.0884], ["Si", 0.4956, 0.5032, 0.0907], ["Si", 0.7537, 0.7487, 0.0874], ["Si", 0.1254, 0.3741, 0.0436], ["Si", 0.3763, 0.13, 0.0448], ["Si", 0.1303, 0.8766, 0.0375], ["Si", 0.3796, 0.6323, 0.0455], ["Si", 0.6222, 0.378, 0.0495], ["Si", 0.8777, 0.1213, 0.0413], ["Si", 0.6239, 0.8749, 0.0459], ["Si", 0.8766, 0.6263, 0.0389], ["Si", 0.0206, 0.2323, 0.9988], ["Si", 0.2375, 0.0354, 0.9974], ["Si", 0.0355, 0.7202, 0.9935], ["Si", 0.245, 0.5153, 0.0046], ["Si", 0.5311, 0.2311, 0.0049], ["Si", 0.7283, 0.0102, 0.0005], ["Si", 0.5147, 0.7452, 0.9991], ["Si", 0.7096, 0.5233, 0.0042], ["Hf", 0.3409, 0.3467, 0.5239], ["O", 0.744, 0.7002, 0.5909], ["Hf", 0.8144, 0.0746, 0.7874], ["O", 0.4422, 0.207, 0.7862], ["Hf", 0.3784, 0.6012, 0.5843], ["O", 0.0002, 0.4699, 0.8115], ["O", 0.9683, 0.2804, 0.5586], ["Ba", 0.1061, 0.6381, 0.6722], ["O", 0.6945, 0.1998, 0.5812], ["O", 0.9837, 0.9967, 0.7965], ["O", 0.0827, 0.2399, 0.8612], ["O", 0.4693, 0.948, 0.7574], ["Hf", 0.3683, 0.8936, 0.9044], ["Hf", 0.3977, 0.1914, 0.9073], ["Hf", 0.8225, 0.4049, 0.8124], ["Hf", 0.3801, 0.0498, 0.8048], ["Hf", 0.6036, 0.8597, 0.8073], ["O", 0.6295, 0.1229, 0.9937], ["Hf", 0.8183, 0.8639, 0.7012], ["O", 0.8103, 0.4054, 0.8797], ["O", 0.3057, 0.4975, 0.6382], ["O", 0.3081, 0.7135, 0.8993], ["O", 0.7315, 0.4468, 0.5804], ["O", 0.248, 0.255, 0.5705], ["O", 0.6217, 0.6403, 0.9866], ["O", 0.5258, 0.5857, 0.6313], ["O", 0.0608, 0.1955, 0.7226], ["O", 0.9537, 0.7327, 0.8544], ["O", 0.6238, 0.5355, 0.6999], ["O", 0.4907, 0.2248, 0.5266], ["O", 0.1411, 0.6148, 0.9891], ["O", 0.5546, 0.9709, 0.5709], ["Hf", 0.5699, 0.0323, 0.6314], ["O", 0.8117, 0.698, 0.6763], ["Hf", 0.9749, 0.6586, 0.7977], ["O", 0.0089, 0.7444, 0.9414], ["O", 0.4573, 0.4024, 0.5779], ["O", 0.208, 0.7694, 0.4946], ["Hf", 0.0948, 0.1652, 0.542], ["O", 0.1721, 0.8987, 0.8801], ["Ba", 0.0597, 0.6567, 0.5388], ["O", 0.8727, 0.3805, 0.4538], ["O", 0.4655, 0.8087, 0.9544], ["Hf", 0.899, 0.3063, 0.7061], ["O", 0.2128, 0.9857, 0.6947], ["O", 0.4594, 0.4897, 0.7601], ["O", 0.4083, 0.703, 0.7096], ["O", 0.2453, 0.5378, 0.7305], ["O", 0.318, 0.4713, 0.9613], ["O", 0.3783, 0.883, 0.4564], ["Hf", 0.4475, 0.3657, 0.8151], ["Hf", 0.6096, 0.363, 0.5406], ["O", 0.6643, 0.0437, 0.8256], ["Hf", 0.6591, 0.7941, 0.547], ["O", 0.2977, 0.0911, 0.8645], ["O", 0.2359, 0.8044, 0.7491], ["O", 0.8242, 0.4158, 0.6548], ["Ba", 0.3209, 0.9054, 0.5549], ["Hf", 0.837, 0.2982, 0.6021], ["O", 0.5019, 0.282, 0.9547], ["O", 0.5392, 0.6976, 0.7869], ["O", 0.1581, 0.6737, 0.8143], ["O", 0.1291, 0.1338, 0.9855], ["Hf", 0.1961, 0.3369, 0.7215], ["Hf", 0.4339, 0.5277, 0.6894], ["O", 0.3606, 0.3695, 0.4532], ["O", 0.8059, 0.1575, 0.7333], ["O", 0.7129, 0.7227, 0.4899], ["Hf", 0.1583, 0.401, 0.8406], ["O", 0.9671, 0.2783, 0.9523], ["Hf", 0.0996, 0.0479, 0.8492], ["O", 0.2808, 0.513, 0.5381], ["Hf", 0.6876, 0.0133, 0.8941], ["Hf", 0.0813, 0.0977, 0.6593], ["O", 0.793, 0.6044, 0.7995], ["Hf", 0.0962, 0.9294, 0.7458], ["Hf", 0.3497, 0.5317, 0.9014], ["O", 0.5587, 0.0204, 0.4777], ["O", 0.9213, 0.1964, 0.6488], ["O", 0.7611, 0.948, 0.5345], ["O", 0.4369, 0.8954, 0.8406], ["O", 0.0437, 0.4279, 0.7052], ["O", 0.797, 0.4093, 0.7479], ["O", 0.1497, 0.5316, 0.8892], ["O", 0.7091, 0.9602, 0.6643], ["O", 0.9782, 0.9545, 0.6913], ["O", 0.3365, 0.5234, 0.8303], ["Hf", 0.1163, 0.7174, 0.8851], ["O", 0.5303, 0.4684, 0.4941], ["O", 0.6297, 0.418, 0.812], ["Hf", 0.321, 0.641, 0.7757], ["O", 0.4851, 0.7283, 0.5535], ["O", 0.9346, 0.0542, 0.8815], ["O", 0.2361, 0.3372, 0.7865], ["O", 0.7519, 0.9487, 0.9523], ["O", 0.1058, 0.0574, 0.5945], ["O", 0.3137, 0.3435, 0.8786], ["Hf", 0.6431, 0.3645, 0.9092], ["Hf", 0.6497, 0.0845, 0.527], ["O", 0.2063, 0.0287, 0.7898], ["O", 0.7334, 0.1905, 0.9092], ["O", 0.8902, 0.8663, 0.4591], ["O", 0.7452, 0.8948, 0.7617], ["O", 0.7171, 0.247, 0.4942], ["O", 0.0356, 0.0449, 0.4947], ["O", 0.5112, 0.0339, 0.9068], ["O", 0.5251, 0.2608, 0.8685], ["O", 0.678, 0.8391, 0.8663], ["O", 0.2116, 0.232, 0.4884], ["Ba", 0.7788, 0.6769, 0.9117], ["O", 0.8575, 0.2282, 0.8219], ["Hf", 0.9089, 0.2337, 0.8935], ["Hf", 0.6394, 0.5498, 0.7637], ["Hf", 0.3708, 0.8824, 0.7081], ["O", 0.7294, 0.4505, 0.9586], ["O", 0.1954, 0.2416, 0.6575], ["O", 0.9848, 0.7723, 0.746], ["O", 0.4789, 0.1858, 0.6362], ["Hf", 0.7121, 0.5742, 0.6386], ["O", 0.3053, 0.0239, 0.9492], ["Hf", 0.3476, 0.3066, 0.6287], ["O", 0.5308, 0.5057, 0.8957], ["O", 0.4402, 0.9243, 0.6509], ["O", 0.2421, 0.7153, 0.598], ["O", 0.3744, 0.3479, 0.6949], ["O", 0.0555, 0.5178, 0.4815]]}, "definitions": "The barrier for holes is the channel's valence edge less the insulator's, and that for electrons is the insulator's conduction edge less the channel's. By our own rule, the glass's valence edge passes over one filled level for every 20 anions, which in oxides usually puts it 0.2 to 0.7 eV under the highest, and with nitrogen can put it further. Its conduction edge passes over up to as many empty levels that are spread over fewer than ten atoms.", "run_times": ["r²SCAN and HSE06 on the channel's crystal in our DFT code (8 atoms): 26 s on 16 vCPUs (Intel Xeon).", "melt, quench and vibrations of the glass with PET-MAD, 6 runs (99 atoms): 970 to 2,578 s each on 4 vCPUs (AMD EPYC, Intel Xeon).", "r²SCAN relaxation of the glass in our DFT code, 6 runs (99 atoms): 268 to 733 s each on 16 vCPUs (Intel Xeon).", "levels of the glass in our DFT code, once with HSE06 and twice with dielectric-dependent PBE0, 6 runs (99 atoms): 452 to 945 s each on 16 vCPUs (AMD EPYC, Intel Xeon).", "melt and quench of the insulator on the channel with PET-MAD, 10 runs (214 atoms): 519 to 1,431 s each on 16 vCPUs (AMD EPYC, Intel Xeon).", "r²SCAN relaxation of the stack in our DFT code, 10 runs (214 atoms): 172 to 521 s each on 16 vCPUs (AMD EPYC, Intel Xeon)."]}